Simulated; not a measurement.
{"formula": "Ba4CoTi2O10", "space_group": "Cmce", "property": "infrared spectrum", "method": {"name": "r²SCAN+U (U = 2.3 eV on Co and 1.4 eV on Ti), from the harmonic vibrations at Γ and the Born charges, with those charges from Berry phases, and with the electronic permittivity in HSE06", "program": "dft", "known_error": "In our tests of r²SCAN on 200 measured infrared and Raman lines of 41 crystals, half of the frequencies were within 1.6% and nine in ten within 7%, soft ones worst, but no intensity was compared with a measurement; none of those tests was on a magnet."}, "notes": ["In our tests HSE06's electronic permittivity was 5% below the measured one in MnO, and 7 to 25% below PBEsol+U's in four oxides.", "By symmetry, the optical modes are 14Ag + 10B1g + 9B2g + 15B3g, seen in Raman spectra alone; 16B1u + 15B2u + 10B3u, seen in infrared spectra alone; and 10Au, seen in neither.", "Only a few kinds of bond are examined in naming a mode's motion, so it may also stretch others.", "The lines are at their harmonic, transverse frequencies, and a negative one is imaginary. Stability away from Γ wasn't calculated. Intensities are areas, averaged over directions and for a mole of the formula as it's written. A relative one has the largest as 100, and is null where symmetry forbids the line. Brackets give the direction of the field that is absorbed. Only the main shares of the kinetic energy are given.", "The remaining notes are on the crystal's structure and ground state.", "In our tests on oxides, the gap in r²SCAN with a U missed measured ones by 0.5 eV on average, and was about as often too wide as too narrow.", "r²SCAN+U can choose the wrong magnetic order, or give one to a crystal that really has none."], "caution": "Some of these results are doubtful; see the notes after them.", "values": {"infrared_active_lines": 41, "strongest_line_cm-1": null, "as_calculated_for_the_unstable_structure": {"strongest_line_cm-1": 293, "its_intensity_km_per_mol": 2755, "total_intensity_km_per_mol": 17406, "highest_polar_longitudinal_frequency_cm-1": 805, "lines": [{"frequency_cm-1": -442, "symmetry": "B1g", "relative_intensity": null, "raman_active": true, "kinetic_energy": "O 80%, Ti 19%"}, {"frequency_cm-1": -420, "symmetry": "B2g", "relative_intensity": null, "raman_active": true, "kinetic_energy": "O 80%, Ti 20%"}, {"frequency_cm-1": 58, "symmetry": "B1u (∥ c)", "relative_intensity": 6, "raman_active": false, "kinetic_energy": "Ba 59%, O 27%"}, {"frequency_cm-1": 60, "symmetry": "Ag", "relative_intensity": null, "raman_active": true, "kinetic_energy": "Ba 86%"}, {"frequency_cm-1": 66, "symmetry": "B2u (∥ b)", "relative_intensity": 0, "raman_active": false, "kinetic_energy": "Ba 95%"}, {"frequency_cm-1": 67, "symmetry": "B1u (∥ c)", "relative_intensity": 2, "raman_active": false, "kinetic_energy": "Ba 91%"}, {"frequency_cm-1": 68, "symmetry": "B1g", "relative_intensity": null, "raman_active": true, "kinetic_energy": "Ba 68%, O 17%"}, {"frequency_cm-1": 69, "symmetry": "Au", "relative_intensity": null, "raman_active": false, "kinetic_energy": "Ba 88%"}, {"frequency_cm-1": 78, "symmetry": "Ag", "relative_intensity": null, "raman_active": true, "kinetic_energy": "Ba 85%"}, {"frequency_cm-1": 80, "symmetry": "B3g", "relative_intensity": null, "raman_active": true, "kinetic_energy": "Ba 97%"}, {"frequency_cm-1": 89, "symmetry": "B2u (∥ b)", "relative_intensity": 0, "raman_active": false, "kinetic_energy": "Ba 94%"}, {"frequency_cm-1": 91, "symmetry": "B3g", "relative_intensity": null, "raman_active": true, "kinetic_energy": "Ba 98%"}, {"frequency_cm-1": 96, "symmetry": "B3u (∥ a)", "relative_intensity": 4, "raman_active": false, "kinetic_energy": "Ba 93%"}, {"frequency_cm-1": 96, "symmetry": "B2g", "relative_intensity": null, "raman_active": true, "kinetic_energy": "Ba 98%"}, {"frequency_cm-1": 96, "symmetry": "B1u (∥ c)", "relative_intensity": 5, "raman_active": false, "kinetic_energy": "Ba 69%, O 16%"}, {"frequency_cm-1": 107, "symmetry": "Au", "relative_intensity": null, "raman_active": false, "kinetic_energy": "Ba 88%"}, {"frequency_cm-1": 108, "symmetry": "Ag", "relative_intensity": null, "raman_active": true, "kinetic_energy": "Ba 96%"}, {"frequency_cm-1": 109, "symmetry": "B1g", "relative_intensity": null, "raman_active": true, "kinetic_energy": "Ba 98%"}, {"frequency_cm-1": 113, "symmetry": "B3g", "relative_intensity": null, "raman_active": true, "kinetic_energy": "Ba 96%"}, {"frequency_cm-1": 114, "symmetry": "B2g", "relative_intensity": null, "raman_active": true, "kinetic_energy": "Ba 89%"}, {"frequency_cm-1": 117, "symmetry": "B3g", "relative_intensity": null, "raman_active": true, "kinetic_energy": "Ba 95%"}, {"frequency_cm-1": 126, "symmetry": "Ag", "relative_intensity": null, "raman_active": true, "kinetic_energy": "Ba 75%, O 22%"}, {"frequency_cm-1": 126, "symmetry": "B1g", "relative_intensity": null, "raman_active": true, "kinetic_energy": "O 56%, Ba 29%"}, {"frequency_cm-1": 129, "symmetry": "B1u (∥ c)", "relative_intensity": 11, "raman_active": false, "kinetic_energy": "Ba 90%"}, {"frequency_cm-1": 129, "symmetry": "B2u (∥ b)", "relative_intensity": 4, "raman_active": false, "kinetic_energy": "Ba 66%, O 26%"}, {"frequency_cm-1": 134, "symmetry": "B3u (∥ a)", "relative_intensity": 18, "raman_active": false, "kinetic_energy": "O 65%, Ba 21%"}, {"frequency_cm-1": 139, "symmetry": "B2u (∥ b)", "relative_intensity": 0, "raman_active": false, "kinetic_energy": "O 64%, Ba 31%"}, {"frequency_cm-1": 146, "symmetry": "Ag", "relative_intensity": null, "raman_active": true, "kinetic_energy": "O 49%, Ba 46%"}, {"frequency_cm-1": 149, "symmetry": "B2u (∥ b)", "relative_intensity": 22, "raman_active": false, "kinetic_energy": "Ba 39%, O 32%, Co 16%"}, {"frequency_cm-1": 151, "symmetry": "Au", "relative_intensity": null, "raman_active": false, "kinetic_energy": "O 94%"}, {"frequency_cm-1": 154, "symmetry": "B3u (∥ a)", "relative_intensity": 22, "raman_active": false, "kinetic_energy": "O 57%, Co 23%, Ba 19%"}, {"frequency_cm-1": 157, "symmetry": "B1u (∥ c)", "relative_intensity": 9, "raman_active": false, "kinetic_energy": "O 43%, Co 36%, Ba 20%"}, {"frequency_cm-1": 158, "symmetry": "B2g", "relative_intensity": null, "raman_active": true, "kinetic_energy": "O 81%"}, {"frequency_cm-1": 164, "symmetry": "Au", "relative_intensity": null, "raman_active": false, "kinetic_energy": "O 44%, Co 36%, Ba 19%"}, {"frequency_cm-1": 173, "symmetry": "B3g", "relative_intensity": null, "raman_active": true, "kinetic_energy": "O 59%, Ti 34%"}, {"frequency_cm-1": 175, "symmetry": "B1g", "relative_intensity": null, "raman_active": true, "kinetic_energy": "O 97%"}, {"frequency_cm-1": 186, "symmetry": "B2u (∥ b)", "relative_intensity": 13, "raman_active": false, "kinetic_energy": "Co 44%, O 36%"}, {"frequency_cm-1": 200, "symmetry": "B3u (∥ a)", "relative_intensity": 3, "raman_active": false, "kinetic_energy": "O 64%, Co 18%, Ti 18%"}, {"frequency_cm-1": 213, "symmetry": "Ag", "relative_intensity": null, "raman_active": true, "kinetic_energy": "O 58%, Ti 34%"}, {"frequency_cm-1": 216, "symmetry": "B3g", "relative_intensity": null, "raman_active": true, "kinetic_energy": "O 74%, Ti 22%"}, {"frequency_cm-1": 220, "symmetry": "B2g", "relative_intensity": null, "raman_active": true, "kinetic_energy": "O 97%"}, {"frequency_cm-1": 224, "symmetry": "B1u (∥ c)", "relative_intensity": 3, "raman_active": false, "kinetic_energy": "O 69%, Ti 18%"}, {"frequency_cm-1": 225, "symmetry": "B1g", "relative_intensity": null, "raman_active": true, "kinetic_energy": "O 100%"}, {"frequency_cm-1": 235, "symmetry": "B1u (∥ c)", "relative_intensity": 4, "raman_active": false, "kinetic_energy": "Ti 56%, O 31%"}, {"frequency_cm-1": 240, "symmetry": "B3u (∥ a)", "relative_intensity": 20, "raman_active": false, "kinetic_energy": "O 59%, Ti 38%"}, {"frequency_cm-1": 262, "symmetry": "B3g", "relative_intensity": null, "raman_active": true, "kinetic_energy": "Ti 57%, O 41%"}, {"frequency_cm-1": 268, "symmetry": "Au", "relative_intensity": null, "raman_active": false, "kinetic_energy": "O 87%"}, {"frequency_cm-1": 274, "symmetry": "Ag", "relative_intensity": null, "raman_active": true, "kinetic_energy": "O 86%"}, {"frequency_cm-1": 276, "symmetry": "B2g", "relative_intensity": null, "raman_active": true, "kinetic_energy": "O 96%"}, {"frequency_cm-1": 281, "symmetry": "B3u (∥ a)", "relative_intensity": 5, "raman_active": false, "kinetic_energy": "O 88%"}, {"frequency_cm-1": 288, "symmetry": "B2u (∥ b)", "relative_intensity": 0, "raman_active": false, "kinetic_energy": "O 40%, Ti 39%, Co 19%"}, {"frequency_cm-1": 293, "symmetry": "B1u (∥ c)", "relative_intensity": 100, "raman_active": false, "kinetic_energy": "Ti 56%, O 42%"}, {"frequency_cm-1": 294, "symmetry": "B1g", "relative_intensity": null, "raman_active": true, "kinetic_energy": "O 99%"}, {"frequency_cm-1": 305, "symmetry": "B3g", "relative_intensity": null, "raman_active": true, "kinetic_energy": "O 86%"}, {"frequency_cm-1": 315, "symmetry": "Au", "relative_intensity": null, "raman_active": false, "kinetic_energy": "O 96%"}, {"frequency_cm-1": 328, "symmetry": "B1u (∥ c)", "relative_intensity": 2, "raman_active": false, "kinetic_energy": "O 82%"}, {"frequency_cm-1": 332, "symmetry": "B2g", "relative_intensity": null, "raman_active": true, "kinetic_energy": "O 99%"}, {"frequency_cm-1": 342, "symmetry": "Ag", "relative_intensity": null, "raman_active": true, "kinetic_energy": "O 58%, Ti 41%"}, {"frequency_cm-1": 345, "symmetry": "B2u (∥ b)", "relative_intensity": 0, "raman_active": false, "kinetic_energy": "O 79%"}, {"frequency_cm-1": 353, "symmetry": "B1g", "relative_intensity": null, "raman_active": true, "kinetic_energy": "O 54%, Ti 45%"}, {"frequency_cm-1": 364, "symmetry": "Au", "relative_intensity": null, "raman_active": false, "kinetic_energy": "Ti 52%, O 38%"}, {"frequency_cm-1": 374, "symmetry": "B3g", "relative_intensity": null, "raman_active": true, "kinetic_energy": "O 82%, Ti 17%"}, {"frequency_cm-1": 384, "symmetry": "B3u (∥ a)", "relative_intensity": 9, "raman_active": false, "kinetic_energy": "O 89%"}, {"frequency_cm-1": 391, "symmetry": "B2u (∥ b)", "relative_intensity": 17, "raman_active": false, "kinetic_energy": "O 43%, Ti 41%"}, {"frequency_cm-1": 392, "symmetry": "Ag", "relative_intensity": null, "raman_active": true, "kinetic_energy": "O 61%, Ti 37%"}, {"frequency_cm-1": 405, "symmetry": "Au", "relative_intensity": null, "raman_active": false, "kinetic_energy": "O 86%"}, {"frequency_cm-1": 414, "symmetry": "B1u (∥ c)", "relative_intensity": 0, "raman_active": false, "kinetic_energy": "O 92%"}, {"frequency_cm-1": 424, "symmetry": "B3u (∥ a)", "relative_intensity": 0, "raman_active": false, "kinetic_energy": "O 99%"}, {"frequency_cm-1": 424, "symmetry": "Au", "relative_intensity": null, "raman_active": false, "kinetic_energy": "O 90%"}, {"frequency_cm-1": 426, "symmetry": "B2u (∥ b)", "relative_intensity": 0, "raman_active": false, "kinetic_energy": "O 93%"}, {"frequency_cm-1": 430, "symmetry": "B2g", "relative_intensity": null, "raman_active": true, "kinetic_energy": "O 82%, Ti 18%"}, {"frequency_cm-1": 438, "symmetry": "B1g", "relative_intensity": null, "raman_active": true, "kinetic_energy": "O 98%"}, {"frequency_cm-1": 445, "symmetry": "B3g", "relative_intensity": null, "raman_active": true, "kinetic_energy": "O 96%"}, {"frequency_cm-1": 450, "symmetry": "Ag", "relative_intensity": null, "raman_active": true, "kinetic_energy": "O 96%"}, {"frequency_cm-1": 453, "symmetry": "B3g", "relative_intensity": null, "raman_active": true, "kinetic_energy": "O 97%"}, {"frequency_cm-1": 455, "symmetry": "B1u (∥ c)", "relative_intensity": 0, "raman_active": false, "kinetic_energy": "O 89%"}, {"frequency_cm-1": 457, "symmetry": "B2g", "relative_intensity": null, "raman_active": true, "kinetic_energy": "O 54%, Ti 45%", "motion": "stretches Ti–O"}, {"frequency_cm-1": 460, "symmetry": "B2u (∥ b)", "relative_intensity": 1, "raman_active": false, "kinetic_energy": "O 75%"}, {"frequency_cm-1": 470, "symmetry": "B1u (∥ c)", "relative_intensity": 41, "raman_active": false, "kinetic_energy": "O 70%, Co 30%"}, {"frequency_cm-1": 481, "symmetry": "Ag", "relative_intensity": null, "raman_active": true, "kinetic_energy": "O 89%"}, {"frequency_cm-1": 498, "symmetry": "B1u (∥ c)", "relative_intensity": 28, "raman_active": false, "kinetic_energy": "O 60%, Co 37%", "motion": "stretches Co–O"}, {"frequency_cm-1": 512, "symmetry": "B3u (∥ a)", "relative_intensity": 92, "raman_active": false, "kinetic_energy": "O 61%, Co 33%", "motion": "stretches Co–O and Ti–O"}, {"frequency_cm-1": 515, "symmetry": "B2u (∥ b)", "relative_intensity": 62, "raman_active": false, "kinetic_energy": "O 64%, Co 25%", "motion": "stretches Co–O"}, {"frequency_cm-1": 530, "symmetry": "Au", "relative_intensity": null, "raman_active": false, "kinetic_energy": "O 53%, Co 32%", "motion": "stretches Co–O"}, {"frequency_cm-1": 542, "symmetry": "B3g", "relative_intensity": null, "raman_active": true, "kinetic_energy": "O 81%, Ti 18%", "motion": "stretches Ti–O"}, {"frequency_cm-1": 543, "symmetry": "Ag", "relative_intensity": null, "raman_active": true, "kinetic_energy": "O 75%, Ti 25%", "motion": "stretches Ti–O"}, {"frequency_cm-1": 555, "symmetry": "B1g", "relative_intensity": null, "raman_active": true, "kinetic_energy": "O 98%", "motion": "stretches Ti–O"}, {"frequency_cm-1": 557, "symmetry": "B3u (∥ a)", "relative_intensity": 26, "raman_active": false, "kinetic_energy": "O 96%", "motion": "stretches Ti–O"}, {"frequency_cm-1": 562, "symmetry": "B1u (∥ c)", "relative_intensity": 0, "raman_active": false, "kinetic_energy": "O 74%, Co 21%", "motion": "stretches Co–O"}, {"frequency_cm-1": 564, "symmetry": "B2u (∥ b)", "relative_intensity": 10, "raman_active": false, "kinetic_energy": "O 72%, Co 23%", "motion": "stretches Co–O"}, {"frequency_cm-1": 582, "symmetry": "Ag", "relative_intensity": null, "raman_active": true, "kinetic_energy": "O 98%", "motion": "stretches Co–O"}, {"frequency_cm-1": 584, "symmetry": "B3g", "relative_intensity": null, "raman_active": true, "kinetic_energy": "O 99%", "motion": "stretches Co–O"}, {"frequency_cm-1": 597, "symmetry": "B2u (∥ b)", "relative_intensity": 6, "raman_active": false, "kinetic_energy": "O 70%, Co 16%", "motion": "stretches Ti–O and Co–O"}, {"frequency_cm-1": 644, "symmetry": "B1u (∥ c)", "relative_intensity": 9, "raman_active": false, "kinetic_energy": "O 78%, Ti 22%", "motion": "stretches Ti–O"}, {"frequency_cm-1": 663, "symmetry": "B3g", "relative_intensity": null, "raman_active": true, "kinetic_energy": "O 78%, Ti 22%", "motion": "stretches Ti–O"}, {"frequency_cm-1": 702, "symmetry": "B2u (∥ b)", "relative_intensity": 57, "raman_active": false, "kinetic_energy": "O 82%, Ti 16%", "motion": "stretches Ti–O"}, {"frequency_cm-1": 707, "symmetry": "Ag", "relative_intensity": null, "raman_active": true, "kinetic_energy": "O 84%, Ti 16%", "motion": "stretches Ti–O"}, {"frequency_cm-1": 776, "symmetry": "B1u (∥ c)", "relative_intensity": 17, "raman_active": false, "kinetic_energy": "O 96%", "motion": "stretches Ti–O"}, {"frequency_cm-1": 800, "symmetry": "B3g", "relative_intensity": null, "raman_active": true, "kinetic_energy": "O 95%", "motion": "stretches Ti–O"}]}}, "structure": {"cell": {"a": 5.768, "b": 13.309, "c": 12.911}, "sites": [["Ba", "8f", 0, 0.0343, 0.362], ["Ba", "8f", 0, 0.2373, 0.0996], ["Co", "4a", 0, 0, 0], ["Ti", "8f", 0, 0.1309, 0.8477], ["O", "8e", 0.25, 0.3798, 0.25], ["O", "8f", 0, 0.0352, 0.1413], ["O", "8f", 0, 0.2342, 0.3621], ["O", "16g", 0.2207, 0.1011, 0.9654]], "relaxed_in": "r²SCAN+U (U = 2.3 eV on Co and 1.4 eV on Ti)", "starting_structure": "a guess, made by putting other elements into another crystal's structure, and relaxing or resizing it with learned potentials"}, "ground_state": {"method": "r²SCAN+U", "program": "dft", "energy_above_hull_meV_per_atom": 0, "magnetic_order": "ferromagnetic", "kind_of_order_is_decided_in_this_method": false}, "notes_on_the_results": {"notes": ["The second strongest line, at 512 cm⁻¹, is 92% as strong as the strongest, so a small error could make them change places. No line or strength counts as a value, since the structure is unstable.", "The Born charges, as means over directions and each element's atoms, are 2.87 for Ba, 2.58 for Co, 5.10 for Ti and −2.43 for O. A line's dipole needn't follow from the mean Born charges, since their principal values run from 2.13 to 3.78 for Ba, from 1.93 to 3.45 for Co, from 4.25 to 6.15 for Ti and from −5.63 to −1.32 for O.", "An imaginary frequency means that in r²SCAN+U the crystal would distort along that vibration. Moving the atoms along the vibration at 442i cm⁻¹ would lower the space group to P2_1/c.", "The remaining notes are on the crystal's structure and ground state.", "The magnetic order is undecided, since the lowest states are too close to rank with confidence.", "The gap depends on the order: in r²SCAN+U and on the same k-points, another state, with opposed spins and no net moment, has a gap that is 0.07 eV wider."]}, "run_times": {"this_property": ["r²SCAN+U finite-difference Γ-point phonons with their ground state (34 atoms, 40 k-points, spin-polarised): 44 min on 16 vCPUs (Intel Xeon).", "r²SCAN+U single point with Berry-phase polarisation, 32 runs (34 atoms, 75 k-points, spin-polarised): 12 s to 5.7 min each on 16 vCPUs, summing to 90 min.", "HSE06 single point (34 atoms, 12 k-points, spin-polarised): 7.4 min on 16 vCPUs (Intel Xeon).", "HSE06 DFPT permittivity and Born charges with their ground state (34 atoms, 12 k-points, spin-polarised): 36 min on 32 vCPUs (Intel Xeon).", "Together these used 57 vCPU-hours."]}}